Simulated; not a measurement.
{"formula": "Rb3Eu(BO3)2", "space_group": "Pnnm", "property": "orbital make-up of the electronic states", "method": {"name": "r²SCAN, with Löwdin's projections of the states", "program": "our DFT code", "known_error": "In our tests on 61 crystals, our DFT code and VASP agreed within 0.05 eV on a centre and 1 point on a share nine times in ten, but another choice of orbitals often changes a share by 10 to 60% of itself, and typically moves a centre by 0.1 eV, or by 0.3 for an early metal's d and 0.7 for a metal's p."}, "notes": ["Our DFT code projects the states on free atoms' orbitals, made orthogonal by Löwdin's method, and our own script averages over energy, so counts and shares are approximate.", "A shell's centre is the mean energy of the middle 80% of its filled states, over all its element's atoms, and its marks are the means around their 10% and 90% points. Its count includes its share of the bonds, so a formally empty shell has one too.", "What a shell has below the lowest energy that is counted, as in the 2s bands of N, O and F, is left out, so its count can be short.", "Energies are from the valence-band top, and states are counted down to −12 eV, or −17 for Rb 4p. A shell may have gaps between its marks, so its centre is a mean and needn't be a level. Weight in a distant band can pull a mark far out, and the centre too.", "The shares of the highest filled and the lowest empty state are means over any states that are degenerate with them. Those within 0.3 eV can differ, since a flatter band nearby can outweigh that state.", "The rest of the states lies in shells that aren't named, such as most elements' outer s, or in no orbital, as between the atoms. Most metals' empty p shells aren't projected on, so their neighbours' counts and shares take in part of that weight.", "The d shell of Eu is wide enough to take in part of the neighbours' states, so its weight in the filled states can be too high.", "These states are calculated without spin–orbit coupling, which would split Eu 4f and Rb 4p.", "The remaining notes are on the crystal's structure and ground state.", "r²SCAN puts Eu's filled 4f levels too high, which narrows the gap of a compound of divalent Eu or closes it, and its volume can be 5% too small. It also binds trivalent Eu too weakly, by about 0.6 eV for each Eu atom beyond its usual error, in our test against measurement.", "Beside the open 4f shell of trivalent Ce, Eu or Yb, the gap in r²SCAN usually opens at the 4f levels, and was 4 to 8 times too narrow in our tests on five oxides.", "r²SCAN can choose the wrong magnetic order, or give one to a crystal that really has none."], "caution": "The crystal's structure or ground state is in some doubt; see the notes after the results.", "structure": {"cell": {"a": 7.104, "b": 9.61, "c": 5.695}, "sites": [["Rb", "2a", 0, 0, 0], ["Rb", "4g", 0.2298, 0.3335, 0], ["Eu", "2d", 0, 0.5, 0.5], ["B", "4g", 0.2305, 0.6672, 0], ["O", "4g", 0.3074, 0.7997, 0], ["O", "8h", 0.191, 0.6009, 0.211]], "relaxed_in": "r²SCAN", "starting_structure": "a guess, made by putting other elements into another crystal's structure, and relaxing or resizing it with learned potentials"}, "values": {"filled_shells": {"Rb 4p": {"electrons_per_atom": 5.9, "centre_eV": -9.84, "lower_mark_eV": -10.5, "upper_mark_eV": -9.4}, "Eu 5d": {"electrons_per_atom": 1.3, "centre_eV": -3.39, "lower_mark_eV": -7.6, "upper_mark_eV": -1.2}, "Eu 4f": {"electrons_per_atom": 6.2, "centre_eV": -1.07, "lower_mark_eV": -1.8, "upper_mark_eV": -0.4}, "B 2p": {"electrons_per_atom": 1.1, "centre_eV": -4.1, "lower_mark_eV": -5.2, "upper_mark_eV": -3.6}, "O 2p": {"electrons_per_atom": 5.0, "centre_eV": -2.5, "lower_mark_eV": -5.3, "upper_mark_eV": -0.7}}, "shares_within_0.3_eV_of_the_valence_band_top_percent": {"O 2p": 70, "Eu 4f": 27, "the rest": 2}, "shares_within_0.3_eV_of_the_conduction_band_bottom_percent": {"Eu 4f": 80, "O 2p": 17, "the rest": 2}, "shares_of_the_highest_filled_state_percent": {"O 2p": 74, "Eu 4f": 25, "the rest": 2}, "shares_of_the_lowest_empty_state_percent": {"Eu 4f": 93, "O 2p": 5, "the rest": 2}, "other_spins_edge_below_the_valence_band_top_eV": 0.17, "other_spins_edge_above_the_conduction_band_bottom_eV": 3.28, "top_and_bottom_have_opposite_spins": false}, "ground_state": {"method": "r²SCAN", "program": "our DFT code", "energy_above_hull_meV_per_atom": 0, "magnetic_order": "ferromagnetic"}, "notes_on_the_results": {"notes": ["The highest energy at which Rb 4p holds most of the states is −9.34 eV, and the next band begins 3.05 eV above that.", "The remaining notes are on the crystal's structure and ground state.", "Its Eu has a moment of about 6 μB, which marks it as trivalent, or nearly so. The real trivalent ion has no moment in its ground state, since its orbital moment, which is left out here, cancels its spin. r²SCAN also puts its one empty majority-spin 4f level at or just above the Fermi level, which closes any real gap or makes it far too narrow."]}, "run_times": {"this_property": ["Our DFT code, r²SCAN single point with density of states (24 atoms, 60 k-points, 480-point k-mesh for the density of states, spin-polarised): 6.2 min on 16 vCPUs (Intel Xeon)."]}}